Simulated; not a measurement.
{"formula": "NiAl", "space_group": "R-3", "property": "relaxed structure and formation energy", "method": {"name": "r²SCAN", "program": "dft", "known_error": "On alloys and other crystals with few anions or none in our tests, it missed measured formation enthalpies by 0.05 eV per atom and volumes by 1.5% on average. Its competing phases and elements may have used any of our builds. Put on one zero, their energies agreed within 0.13 meV per atom in nine of ten, but about one magnetic run in fifty ended in another state."}, "notes": ["A learned potential took the relaxation's first steps, and DFT finished it. No distortion of lower symmetry was looked for, except any that an order of spins or orbitals brings, so the crystal may be unstable against one.", "The hull is built from a list of measured and predicted phases of these elements, in the same method. Most of those were relaxed by a learned potential and then loosely by DFT, which in a few left the potential's cell as it was.", "In our tests the cohesive energies of 22 transition metals missed by 0.4 eV per atom on average, and a compound carries its elements' errors in proportion.", "The states at the Fermi level are averaged over about 0.1 eV.", "A label such as Ni1 counts that element's sites, in the structure's order.", "The formation energy is relative to ferromagnetic fcc Ni and fcc Al."], "structure": {"cell": {"a": 14.711, "c": 4.961}, "sites": [["Ni", "3a", 0, 0, 0], ["Ni", "18f", 0.0152, 0.4305, 0.3256], ["Ni", "18f", 0.0663, 0.8871, 0.3389], ["Al", "3b", 0, 0, 0.5], ["Al", "18f", 0.0141, 0.43, 0.8284], ["Al", "18f", 0.0686, 0.8893, 0.8346]], "relaxed_in": "r²SCAN", "before_relaxation": {"source": "a guess, made by putting other elements into another crystal's structure, and relaxing or resizing it with learned potentials", "space_group": "R-3", "cell": {"a": 14.704, "c": 4.954}, "sites": [["Ni", "3a", 0, 0, 0], ["Ni", "18f", 0.0151, 0.4301, 0.3238], ["Ni", "18f", 0.0667, 0.8874, 0.3388], ["Al", "3b", 0, 0, 0.5], ["Al", "18f", 0.0142, 0.4302, 0.8265], ["Al", "18f", 0.0689, 0.8893, 0.8346]]}}, "values": {"formation_energy_eV_per_atom": -0.634, "energy_above_hull_meV_per_atom": 42, "cohesive_energy_eV_per_atom": 4.76, "band_gap_eV": 0.0, "states_at_fermi_level_per_eV_per_atom": 0.28, "unenhanced_sommerfeld_coefficient_mJ_per_K2_per_mol_of_atoms": 0.66, "density_g_per_cm3": 5.97, "volume_Å3_per_atom": 11.92, "magnetic_order": "none", "dimensions_of_bonding": 3, "is_polar": false, "nearest_neighbours_Å": {"Ni–Al": 2.42}, "neighbours": {"Ni1": "8 Al (6 at 2.45 and 2 at 2.48 Å) and 6 Ni at 2.86 Å", "Ni2": "7 Al at 2.42 to 2.49 Å and 6 Ni at 2.70 to 2.88 Å", "Ni3": "7 Al at 2.43 to 2.50 Å and 6 Ni at 2.70 to 2.86 Å", "Al1": "8 Ni (6 at 2.44 and 2 at 2.48 Å) and 6 Al at 2.84 Å", "Al2": "7 Ni at 2.42 to 2.49 Å and 6 Al at 2.74 to 2.86 Å", "Al3": "7 Ni at 2.44 to 2.50 Å and 6 Al at 2.74 to 2.84 Å"}, "lowest_mixture_of_other_formulas": [{"formula": "Ni3Al4", "space_group": "Ia-3d", "share_of_atoms": 0.636, "formation_energy_eV_per_atom": -0.654, "structure_is_from": "the Materials Project"}, {"formula": "Ni5Al3", "space_group": "Cmmm", "share_of_atoms": 0.364, "formation_energy_eV_per_atom": -0.559, "structure_is_from": "the Materials Project"}], "energy_above_that_mixture_meV_per_atom": -14}, "measured": ["Measured on NiAl (CsCl structure, Pm-3m): band gap 0 eV (metallic, no gap).", "Measured on NiAl (B2, Pm-3m): density 5.9 g/cm³.", "Measured on NiAl (B2, Pm-3m): density 5.9 g/cm³ (approximate).", "Measured on AlNi (Pm-3m): formation enthalpy -118 kJ/mol.", "Measured on NiAl (CsCl type, Pm-3m): formation enthalpy -28.3 kcal/mol (298 K).", "Measured on NiAl (Pm-3m): formation enthalpy -118.5 kJ/mol (298 K).", "Measured on AlNi (Pm-3m): volume 11.96 Å³/atom (diffraction)."], "notes_on_the_results": {"notes": ["The crystal lies 42 meV per atom above another structure of this formula, a measured one (COD 9008802) in space group Pm-3m. That structure has a formation energy of −0.676 eV per atom and 11.7 Å³ per atom, and is listed with 2 atoms in its primitive cell. On its own mesh of k-points, that structure's gap is zero in r²SCAN.", "The relaxed crystal is itself among the listed phases, one built by analogy with a form of PdAl.", "No lower state came from starting with parallel or opposed spins."]}, "run_times": {"relaxation_and_ground_state": ["The learned potential PET-OMat, first guess at the structure, which DFT may not use (26 atoms): 10 s on 4 vCPUs (AMD EPYC).", "r²SCAN single point, 10 runs: from 4 s (26 atoms, 128 k-points, light settings) to 83 s (52 atoms, 64 k-points, spin-polarised, light settings) on 16 vCPUs, summing to 4.2 min.", "r²SCAN relaxation (26 atoms, 128 k-points, 5 steps): 22 s on 16 vCPUs (Intel Xeon).", "r²SCAN single point with band energies (26 atoms, 200 k-points, bands at 154 k-points): 15 s on 16 vCPUs (AMD EPYC).", "Together these used 79 vCPU-minutes."]}}